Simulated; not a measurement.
{"formula": "Na4Zr2TiO4(CO3)4", "space_group": "C2/c", "property": "spin–orbit splittings at the band edges", "method": {"name": "r²SCAN with spin–orbit coupling", "program": "dft", "known_error": "In our tests on 11 semiconductors with no atom heavier than tellurium, r²SCAN's split-off energies were typically 5% under the measured ones (in Carrier and Wei, arXiv:cond-mat/0403409), while its gaps are usually too narrow, and its spin splittings have had only one test against measurement (Sakano et al., arXiv:1205.3005)."}, "notes": ["The bands, and so the gap, were made self-consistent with spin–orbit coupling, with no atom moved.", "The crystal has an inversion, which with time reversal keeps every level twofold, so no band's spins are split.", "Coordinates of k are in the reciprocal axes of the conventional cell.", "The remaining notes are on the crystal's structure and ground state.", "In a wide-gap oxide of Ti, V, Nb, Ta, Mo or W, the gap in r²SCAN is typically 0 to 15% below the measured edge of absorption, by our tests."], "structure": {"cell": {"a": 10.206, "b": 6.632, "c": 17.799, "beta": 94.19}, "sites": [["Na", "8f", 0.0987, 0.0459, 0.0816], ["Na", "8f", 0.1285, 0.4266, 0.5675], ["Zr", "8f", 0.1919, 0.2949, 0.2481], ["Ti", "4e", 0, 0.79, 0.25], ["C", "8f", 0.0954, 0.3228, 0.385], ["C", "8f", 0.1505, 0.1611, 0.9002], ["O", "8f", 0.0209, 0.2906, 0.3229], ["O", "8f", 0.0383, 0.2108, 0.8655], ["O", "8f", 0.0497, 0.3481, 0.4471], ["O", "8f", 0.1355, -0.0134, 0.2401], ["O", "8f", 0.1364, 0.3968, 0.7361], ["O", "8f", 0.1548, 0.073, 0.9622], ["O", "8f", 0.2204, 0.3208, 0.3739], ["O", "8f", 0.2407, 0.2989, 0.1316]], "relaxed_in": "r²SCAN", "starting_structure": "a measured one from the Crystallography Open Database"}, "values": {"r²SCAN_gap_without_the_coupling_eV": 3.74, "r²SCAN_gap_with_the_coupling_eV": 3.74, "valence_top_at": "Γ", "conduction_bottom_at": "zone-boundary point k = (0.5, 0.5, 0)", "valence_spin_splitting_meV": 0, "valence_spin_splitting_coefficient_α_eV_Å": 0, "conduction_spin_splitting_meV": 0, "conduction_spin_splitting_coefficient_α_eV_Å": 0}, "ground_state": {"method": "r²SCAN", "program": "dft", "energy_above_hull_meV_per_atom": 0, "magnetic_order": "none"}, "notes_on_the_results": {"notes": ["Without the coupling, neither edge is a threefold level that lies clear of the other bands, so no split-off energy is given."]}, "run_times": {"this_property": ["r²SCAN+SOC single point with band energies (54 atoms, 16 k-points, with a search for the band edges over many further k-points): 36 s on 16 vCPUs (AMD EPYC)."]}}